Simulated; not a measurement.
{"formula": "U2Co3BeSi4", "space_group": "P-4m2", "property": "Bader charges", "method": {"name": "r²SCAN, with Bader's analysis of the density", "program": "our DFT code", "known_error": "In our tests on over 100 crystals, our DFT code's and VASP's mean charges of an element differed by 0.01 e in the median, and by about 0.3 e at most, in perchlorates, where our DFT code's match a calculation with all the electrons."}, "notes": ["Sites are numbered by element in the order of the structure's list, and are given only where an element's atoms differ by 0.05 e or more.", "A Bader charge is not an oxidation state: in a salt it's usually smaller, and in an alloy it also counts how the atoms share the space.", "Our own script averages the atoms' charges, and gives any maximum of the density on a bond between two like atoms of a non-metal or metalloid to those atoms.", "Electrons between the atoms, as in an electride, count as an atom's unless the density has a maximum there.", "The values leave out spin–orbit coupling.", "The remaining notes are on the crystal's structure and ground state.", "r²SCAN puts the magnetic metals Cr, Fe and Co too low in energy beside many of their compounds, so one that has been made can seem unstable, most of all where that element is among its competing phases.", "A partly filled 5f shell has several states in r²SCAN, and a calculation can end in one that is up to 0.1 eV per atom above the lowest, with another gap and another ranking of the magnetic orders. In our tests, r²SCAN's volumes for metals with moments on uranium ran from 4% too small to 7% too large.", "DFT can miss strong correlation in the 5f bands of uranium, so the real states at the Fermi level may be quite different.", "r²SCAN can give a metal moments that are too large, or that the real one lacks, and can choose the wrong order."], "caution": "The crystal's structure or ground state is in some doubt; see the notes after the results.", "structure": {"cell": {"a": 3.904, "c": 9.427}, "sites": [["U", "2g", 0, 0.5, 0.2492], ["Co", "1a", 0, 0, 0], ["Co", "2g", 0, 0.5, 0.6285], ["Be", "1b", 0.5, 0.5, 0], ["Si", "1c", 0.5, 0.5, 0.5], ["Si", "1d", 0, 0, 0.5], ["Si", "2g", 0, 0.5, 0.8689]], "relaxed_in": "r²SCAN", "starting_structure": "a calculated one from the Alexandria database"}, "values": {"mean_charges_e": {"U": 1.55, "Co": -0.89, "Be": 1.39, "Si": -0.46}, "charges_of_unlike_sites_e": {"Co1": -0.69, "Co2": -0.99, "Si1": 0.12, "Si2": 0.13, "Si3": -1.04}, "mean_basin_volumes_Å3": {"U": 19.1, "Co": 13.8, "Be": 3.0, "Si": 15.3}}, "ground_state": {"method": "r²SCAN", "program": "our DFT code", "energy_above_hull_meV_per_atom": 56, "magnetic_order": "antiferromagnetic"}, "notes_on_the_results": {"notes": ["The remaining notes are on the crystal's structure and ground state.", "The ground state's moments on uranium are the spins alone, without the orbital moments that spin–orbit coupling brings. The real moments on uranium, and their order, may be quite different, and in many such metals they vanish.", "In its magnetic order, a distortion strains the crystal by up to 0.5% and shifts atoms by up to 0.04 Å, which is averaged out in the structure that is given."]}, "run_times": {"this_property": ["Our DFT code, r²SCAN single point with Bader charges (20 atoms, 400 k-points, spin-polarised): 3.3 min on 16 vCPUs (AMD EPYC)."]}}